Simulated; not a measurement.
{"formula": "KHgSbS3", "space_group": "C2/c", "property": "surface energy and band edges", "of": {"face": "(1 1 -3)", "termination": "S, with Hg at 0.15 Å, half a plane of S at 0.62 Å, Sb at 0.71 Å, S (out of HgS) at 1.80 Å, SbS at 1.94 Å, Hg (out of HgS) at 2.32 Å, KS at 2.62 Å, half a plane of S at 3.60 Å and 2 K at 4.33 Å beneath it as cut"}, "method": {"name": "r²SCAN+rVV10 on a slab", "program": "dft"}, "notes": ["The cut isn't flat, but goes round some atoms.", "The cut breaks 5.7 K–S (3.10 to 3.33 Å) and 2.8 Hg–S (2.47 to 2.80 Å) bonds per nm², for the two new faces together.", "The slab is bare and stoichiometric. A learned potential (PET-OMat) chose its cut and starting positions, from which r²SCAN+rVV10 relaxed it.", "The values leave out spin–orbit coupling.", "The remaining notes are on the crystal's structure and ground state.", "The gap in r²SCAN+rVV10 is typically 20 to 30% too narrow, by our tests."], "caution": "Some of these results are doubtful; see the notes after them.", "structure": {"cell": {"a": 9.018, "b": 8.582, "c": 16.936, "beta": 104.74}, "sites": [["K", "8f", 0.1791, 0.0677, 0.0798], ["Hg", "4e", 0, 0.3021, 0.25], ["Hg", "4e", 0, 0.8196, 0.25], ["Sb", "8f", 0.1696, 0.4175, 0.5942], ["S", "8f", 0.0287, 0.2255, 0.8972], ["S", "8f", 0.1092, 0.256, 0.3971], ["S", "8f", 0.2359, 0.4976, 0.7339]], "relaxed_in": "r²SCAN+rVV10", "starting_structure": "a measured one from the Crystallography Open Database", "slab": {"atoms": 72, "thickness_A": 13.5, "surface_cell": {"a": 6.22, "b": 23.03, "gamma": 100.1}}}, "values": {"surface_energy_J_per_m2": null, "ionisation_energy_eV": null, "electron_affinity_eV": null}, "ground_state": {"method": "r²SCAN+rVV10", "program": "dft", "energy_above_hull_meV_per_atom": 1, "magnetic_order": "none"}, "notes_on_the_results": {"notes": ["More than 3.5 Å below the face, neighbouring atoms move 0.6 Å against each other as the slab relaxes, so it may no longer be a piece of this crystal. So its figures are unreliable, and none is given as a value."], "on_the_method": {"known_error": "None applies, since it gives no value."}}, "run_times": {"this_property": ["The learned potential PET-OMat, first guess at the structure, which DFT may not use (24 atoms): 13 s on 4 vCPUs (AMD EPYC).", "The learned potential PET-OMat, screening and relaxations of candidate slabs, 3 runs (at most 128 atoms): from 2.0 min (1 face) to 13 min (16 faces) on 16 vCPUs (AMD EPYC), summing to 18 min.", "r²SCAN+rVV10 relaxation in a fixed cell, 7 runs (cell with vacuum): from 17 s (24 atoms, 9 k-points, 6 steps) to 2.8 min (120 atoms, 3 k-points, 7 steps) on 16 vCPUs, summing to 7.8 min.", "r²SCAN+rVV10 single point, 12 runs: from 9 s (24 atoms, 16 k-points, cell with vacuum) to 2.0 min (72 atoms, 8 k-points, cell with vacuum) on 16 vCPUs, summing to 6.8 min.", "r²SCAN+rVV10 single point (24 atoms, 4 k-points, cell with vacuum): 30 s on 4 vCPUs (Intel Xeon).", "r²SCAN+rVV10 single point with band energies, 3 runs (cell with vacuum): from 59 s (48 atoms, 16 k-points, bands at 20 k-points) to 3.3 min (120 atoms, 4 k-points, bands at 11 k-points) on 16 vCPUs, summing to 5.5 min.", "r²SCAN+rVV10 single point with band energies, 2 runs (24 atoms, bands at 1 k-point): 32 s (15 k-points) and 39 s (18 k-points) on 4 vCPUs (Intel Xeon).", "HSE06 single point with band energies (24 atoms, 18 k-points, bands at 4 k-points): 35 s on 32 vCPUs (Intel Xeon).", "HSE06 single point, 3 runs (cell with vacuum): from 30 s (24 atoms, 4 k-points) to 3.9 min (72 atoms, 2 k-points) on 16 vCPUs (Intel Xeon), summing to 6.1 min.", "Together these used 12 vCPU-hours.", "These runs were for 4 cuts of its faces together."]}}